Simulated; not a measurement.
{"formula": "La2ScIn", "space_group": "P4/mmm", "property": "Bader charges", "method": {"name": "r²SCAN, with Bader's analysis of the density", "program": "our DFT code", "known_error": "In our tests on over 100 crystals, our DFT code's and VASP's mean charges of an element differed by 0.01 e in the median, and by about 0.3 e at most, in perchlorates, where our DFT code's match a calculation with all the electrons."}, "notes": ["A Bader charge is not an oxidation state: in a salt it's usually smaller, and in an alloy it also counts how the atoms share the space.", "Our own script averages the atoms' charges, and gives any maximum of the density on a bond between two like atoms of a non-metal or metalloid to those atoms.", "Electrons between the atoms, as in an electride, count as an atom's unless the density has a maximum there."], "structure": {"cell": {"a": 4.826, "c": 5.062}, "sites": [["La", "2e", 0, 0.5, 0.5], ["Sc", "1a", 0, 0, 0], ["In", "1c", 0.5, 0.5, 0]], "relaxed_in": "r²SCAN", "starting_structure": "a calculated one from the Alexandria database"}, "values": {"mean_charges_e": {"La": 0.54, "Sc": 0.8, "In": -1.88}, "mean_basin_volumes_Å3": {"La": 28.9, "Sc": 19.6, "In": 40.6}}, "ground_state": {"method": "r²SCAN", "program": "our DFT code", "energy_above_hull_meV_per_atom": 66, "magnetic_order": "none"}, "run_times": {"this_property": ["Our DFT code, r²SCAN single point with Bader charges (4 atoms, 1,764 k-points): 21 s on 4 vCPUs (AMD EPYC)."]}}